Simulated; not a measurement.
{"formula": "C14H10N2NiO4S4", "space_group": "P-1", "property": "effective masses", "method": {"name": "r²SCAN+rVV10 without spin–orbit coupling or phonons, as the bare bands' conductivity masses, averaged over each edge's carriers at 300 K", "program": "The DFT code and BoltzTraP2 26.3.1"}, "notes": ["A carrier's mass is the harmonic mean over directions.", "The distance to the next band is the least at one k-point, among the states within 0.1 eV of the edge.", "A density-of-states mass gives the effective density of states at 300 K, and can lie under the conductivity mass where a band isn't parabolic.", "Values are capped at 50 mₑ. A heavier mass is only rough, and the interpolation's noise can make it far too light.", "Coordinates of k are in the reciprocal axes of the conventional cell."], "caution": "Some of these results are doubtful; see the notes after them.", "values": {"electron_mass_mₑ": 1.3, "electron_masses_by_direction_mₑ": {"at 11° from [11−1]": 0.62, "at 11° from [1−1−1]": 1.8, "at 14° from [1−11]": 7.5}, "electron_density_of_states_mass_mₑ": 2.2, "effective_density_of_conduction_states_at_300_K_per_cm3": 8.1e+19, "conduction_bottom_at": "zone-boundary point k = (0.5, 0, 0.5)", "distance_to_the_next_conduction_band_eV": 0.71, "hole_mass_mₑ": 19, "hole_masses_by_direction_mₑ": {"at 7° from a": 7.9, "at 8° from the normal to the ab plane": 38, "at 2° from the normal to the ac plane": "over 50"}, "hole_density_of_states_mass_mₑ": 14, "effective_density_of_valence_states_at_300_K_per_cm3": 1.3e+21, "valence_top_at": "zone-boundary point k = (0.5, 0.5, 0)", "distance_to_the_next_valence_band_eV": 0.09}, "structure": {"cell": {"a": 6.966, "b": 7.985, "c": 8.104, "alpha": 78.5, "beta": 69.49, "gamma": 65.38}, "sites": [["N", "2i", 0.3031, 0.6854, 0.6272], ["H", "2i", 0.0114, 0.8492, 0.5693], ["H", "2i", 0.2161, 0.275, 0.1729], ["H", "2i", 0.3875, 0.3723, 0.9578], ["H", "2i", 0.3886, 0.7526, 0.523], ["H", "2i", 0.4125, 0.482, 0.3063], ["Ni", "1a", 0, 0, 0], ["C", "2i", 0.0396, 0.3283, 0.1942], ["C", "2i", 0.0643, 0.5375, 0.9198], ["C", "2i", 0.084, 0.744, 0.6603], ["C", "2i", 0.213, 0.2067, 0.6593], ["C", "2i", 0.2949, 0.4777, 0.8776], ["C", "2i", 0.4106, 0.555, 0.7313], ["C", "2i", 0.4087, 0.0713, 0.7245], ["O", "2i", 0.248, 0.3114, 0.5304], ["O", "2i", 0.4045, 0.9303, 0.3578], ["S", "2i", 0.0445, 0.8016, 0.2233], ["S", "2i", 0.3507, 0.9336, 0.9114]], "relaxed_in": "r²SCAN+rVV10", "starting_structure": "a measured one from the Crystallography Open Database"}, "ground_state": {"method": "r²SCAN+rVV10", "program": "dft", "energy_above_hull_meV_per_atom": 225, "magnetic_order": "none"}, "notes_on_the_results": {"notes": ["Holes, whose edge lies at the zone-boundary point k = (0.5, 0.5, 0): 7.87 mₑ at 7° from a, 38.3 at 8° from the normal to the ab plane and 180 at 2° from the normal to the ac plane, with a harmonic mean of 18.9. Their density-of-states mass, with all bands and valleys, is 13.7 mₑ. At the edge's own wavevector, the next band lies 0.22 eV lower. Among the states within 0.1 eV of the edge, that vertical distance falls to about 0.09 eV.", "HSE06 puts the valence top at zone-boundary point k = (0.5, 0, 0.5), so the holes' masses may differ from these.", "The gap of these bands, 0.65 eV, is well under HSE06's with spin–orbit coupling, 1.83, so their edges may be other states than the real ones, or have other shapes.", "The remaining notes are on the crystal's structure and ground state.", "In our tests on crystals of molecules, so narrow a gap in r²SCAN+rVV10 was typically 40 to 50% narrower than HSE06's."], "on_the_method": {"known_error": "We have no test on crystals of molecules or on bands as narrow as its holes', whose masses depend strongly on the functional, and whose real carriers often hop as small polarons."}}, "run_times": {"this_property": ["r²SCAN+rVV10 single point with band energies, 5 runs (35 atoms, 75 k-points): from 15 s (bands at 76 k-points) to 28 s (bands at 320 k-points) on 16 vCPUs (AMD EPYC), summing to 1.9 min.", "BoltzTraP2, band interpolation and Boltzmann transport (35 atoms, 4 bands, 600 irreducible k-points): 6 s on 4 vCPUs (Intel Xeon).", "Together these used 30 vCPU-minutes."]}}